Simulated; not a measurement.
{"step": "AlH(CH3)2* → AlH(CH3)* + CH3*", "covered_by": "dmbd*, 3 in the cell, or 1.9 a nm²", "abbreviations": {"dmbd": "2,3-dimethylbutadiene, C6H10"}, "face": "RuAl(100)", "about": "Part of a network of reactions for the thermal atomic layer deposition of RuAl on itself. The slab was cut from the crystal at rev-vdW-DF2's lattice (a = 2.993 Å), and is 8.8 Å thick, with its lowest 57% of atoms held and Al outermost. In rev-vdW-DF2 it had the lowest surface energy of 8 endings of 5 low-index faces that aren't polar, each in its smallest cell, at chemical potentials midway between those of the film's equilibria with its two neighbouring solids. In rev-vdW-DF2's tests of this slab with Cl, CO and an adatom, a finer k-mesh than the energies' moved an energy of adsorption by up to 0.02 eV (0.9%), a wider cell (where the site was the same) by 0.02 eV (0.9%), and more held layers by 0.02 eV (1.2%), where the percentages are of those energies' mean size.", "method": "Plane-wave PAW DFT in our DFT code. rev-vdW-DF2 made the structures and vibrations, from starts that learned potentials proposed, and r²SCAN+rVV10, optB88-vdW and RPBE are single points on those structures. optB88-vdW is close kin to rev-vdW-DF2, so their agreement shows little. RPBE has no dispersion, so it binds large fragments too weakly, to the slab and to each other. A star marks what is adsorbed. Energies are electronic, with no zero-point energy unless they say so. PET-MAD ran with D3 dispersion. The slab is Al72Ru54, with its lowest 72 atoms held, in a cell of 1.61 nm² by 27.5 Å, with a dipole correction. Its k-mesh is 2×2 shifted for structures and 3×3 for energies, which are extrapolated from a Gaussian smearing of 0.2 eV. Each energy had a search for lower electronic states. rev-vdW-DF2's also tested for a magnet, and the other methods have spin only where it found one. In a bond or a structure the slab's atoms are marked (s) and the layer's (l), and z is from the slab's highest atom under the layer alone. Atoms count as bonded within 1.22 times the sum of their covalent radii plus 0.1 Å, and hollows of different stacking aren't told apart. Wavenumbers are with the slab held still, so by the reduced mass the stretch of a bond to one of its atoms is too low, by up to about half where that atom is much the lighter. The layer is held still too, so the stretch of a heavy atom's bond to one of its light atoms can be several times too low. The layer's copies are spectators, and whatever the equation names is added to them. Every structure has that same count, which stay whole on the slab but are arranged anew, and its energy is taken against the layer alone, as its own search arranged it, which needn't be the lowest way. What is added can squeeze the spectators into the rest of a small cell, which can cost more than on a wide face at this coverage. Only a metal atom that is added, bare or in a complex, may bond to spectators, and not if one of its ligands is their like. Any other bond to one counts as another species, and so as another step. Whether such a layer would form, or last at a process's temperature, isn't tested here. Each reactant and product is at its lowest found, in a cell of its own with the whole layer. But AlH(CH3)2* was sought by landing the free molecule, so a lower form may lie behind a barrier. A path may pass through such a form, and the values still count from the given one.", "the_layer_alone_in_rev-vdW-DF2": {"copies_by_their_bonds": {"C to 1 Al (×3)": 2, "C to 1 Al (×2)": 1}}, "search": "The learned potential PET-MAD began 18 scans and 40 guesses with the bonds half made, tried tops in 64 further arrangements of the spectators, and refined the lowest. DFT tried 3 of its lowest paths, and a lower one may exist. Moves between sites, of the spectators too, are taken to be faster than the step.", "known_errors": ["Against 15 barriers of small molecules on Ru, Rh, Ir and NiAl, derived from measurements (three are those of functionals that match molecular beams, one of them RPBE), the mean absolute error was 0.41 eV (46% of the mean size) in rev-vdW-DF2, 0.50 (55%) in r²SCAN+rVV10, 0.35 (39%) in optB88-vdW and 0.16 (18%) in RPBE. On average rev-vdW-DF2 put the 7 from the gas 0.56 eV (77%) too low, the 5 splittings on the surface 0.29 eV (31%) too low and the 3 recombinations 0.28 eV (22%) too high. In rev-vdW-DF2, 29 differences between them of over 0.2 eV (0.87 on average) were 58% off, and 86% had the right sign. So rev-vdW-DF2 missed our pass mark (0.2 eV and 25%, with differences under 50% off and 85% right in sign). RPBE met it. Trends between faces are barely tested. No measured case had a halogen, a precursor or a large ligand, or was on Mo or a silicide.", "In all 26 whole reactions that were checked against tabulated enthalpies (of metal halides, carbonyls and RuO₄), all four methods put the way from the gaseous precursor to the film too far uphill, by a mean 1.6 to 1.9 eV a molecule (47% to 57% of the mean size). Their spread doesn't show this error, and how it's shared among the steps is unknown.", "That check is of clean faces. Among spectators only two values were checked, water's binding among O on Ru and CO's barrier to burning among O on Rh (with 0.44 of a layer, against the measured 0.5), and the mean absolute error was 0.18 eV (20% of the mean size) in rev-vdW-DF2, 0.33 (37%) in r²SCAN+rVV10, 0.18 (21%) in optB88-vdW and 0.27 (30%) in RPBE. These are too few for a pass.", "A lower arrangement may exist. A fragment that is no step's reactant has seldom had such a start.", "Of 161 random states and tops on covered faces, a search twice as long from another seed found one lower by over 0.1 eV for 29 (18%), by 1.12 eV at most, and only a higher one for 25. It found one for 1 of the 2 that had none.", "In 14 random cases with no spin in the narrower cells, VASP's r²SCAN+rVV10 gave the saddles' heights over their two ends within 0.008 eV of this program's on average (1.0% of their mean size), and 0.04 eV at worst."], "outcome": "The top is a saddle that was converged on DFT's forces, with a negative curvature along its mode. DFT relaxations from its two sides gave the structures before and after it. Those could stop at 0.05 eV/Å, so either may be a shelf and no true minimum.", "top_above_the_reactants_eV": {"covered": {"rev-vdW-DF2": 0.83, "r²SCAN+rVV10": 0.88, "optB88-vdW": 0.86, "RPBE": 0.89, "range": "0.06 eV, 7% of their mean size (0.05 eV without RPBE)"}, "clean": {"rev-vdW-DF2": 0.67, "r²SCAN+rVV10": 0.81, "optB88-vdW": 0.65, "RPBE": 0.69}}, "top_above_the_free_molecule_eV": {"covered": {"rev-vdW-DF2": -0.94, "r²SCAN+rVV10": -1.14, "optB88-vdW": -0.94, "RPBE": 0.19, "range": "1.33 eV, 166% of their mean size (0.20 eV without RPBE)", "signs": "differ, but only by RPBE's"}, "clean": {"rev-vdW-DF2": -1.32, "r²SCAN+rVV10": -1.43, "optB88-vdW": -1.32, "RPBE": -0.59}}, "top_above_the_products_eV": {"covered": {"rev-vdW-DF2": 0.81, "r²SCAN+rVV10": 0.79, "optB88-vdW": 0.85, "RPBE": 1.03, "range": "0.24 eV, 28% of their mean size (0.06 eV without RPBE)"}, "clean": {"rev-vdW-DF2": 0.17, "r²SCAN+rVV10": 0.09, "optB88-vdW": 0.21, "RPBE": 0.34}}, "reaction_energy_eV": {"covered": {"rev-vdW-DF2": 0.02, "r²SCAN+rVV10": 0.09, "optB88-vdW": 0.01, "RPBE": -0.15, "range": "0.24 eV, of values near zero (0.08 eV without RPBE)", "signs": "differ, but only by RPBE's"}, "clean": {"rev-vdW-DF2": 0.5, "r²SCAN+rVV10": 0.72, "optB88-vdW": 0.45, "RPBE": 0.34}}, "rise_of_the_top_from_the_clean_face_eV": {"rev-vdW-DF2": 0.38, "r²SCAN+rVV10": 0.28, "optB88-vdW": 0.38, "RPBE": 0.78, "range": "0.50 eV, 110% of their mean size (0.10 eV without RPBE)", "signs": "agree"}, "entrance": "PET-MAD pressed the molecule through the layer onto the slab and lifted it off in several ways, and DFT relaxed only the highest point of the lowest one or two, with the height of its centre held and springs that keep its bonds from stretching far, which can raise it. A point whose layer then moved by over 0.8 Å is passed over, so the easiest way in may be lower. It lay 3.0 Å from the slab, and at -0.61 eV against the free molecule in rev-vdW-DF2. So no clear barrier over the gas was seen, but the potential may hide one further in. The layer moved by up to 0.5 Å in that relaxation, so a point further in may lie higher.", "rates": {"about": "By transition-state theory, at kT/h over the highest in free energy of the top and the two sides, with no tunnelling, diffusion or count of equivalent paths. Where two fragments meet, a constant is per site, and is to be multiplied by both coverages. The adsorbate's atoms vibrate harmonically on a rigid slab, with imaginary modes and those under 50 cm⁻¹ raised to that, which understates the entropy of what is loosely bound. They leave out the layer's own vibrations and the entropy of its arrangements.", "°C": [200, 300, 400], "forward": {"rev-vdW-DF2_zero_point_change_to_the_top_eV": -0.06, "rev-vdW-DF2_prefactor_over_the_top_at_300_°C_per_s": "5.7e+12", "log10_rate_constant_per_s": {"rev-vdW-DF2": [4.5, 6.0, 7.0], "r²SCAN+rVV10": [4.0, 5.6, 6.7], "optB88-vdW": [4.3, 5.8, 6.9], "RPBE": [3.9, 5.5, 6.6], "range": [0.6, 0.5, 0.4], "range_without_RPBE": [0.5, 0.4, 0.3]}}, "backward": {"rev-vdW-DF2_zero_point_change_to_the_top_eV": -0.03, "rev-vdW-DF2_prefactor_over_the_top_at_300_°C_per_s": "9.5e+11", "log10_rate_constant_per_s": {"rev-vdW-DF2": [3.7, 5.1, 6.2], "r²SCAN+rVV10": [3.9, 5.3, 6.3], "optB88-vdW": [3.3, 4.8, 5.9], "RPBE": [1.3, 3.2, 4.5], "range": [2.6, 2.1, 1.8], "range_without_RPBE": [0.6, 0.5, 0.4]}}, "from_the_gas": {"about": "Of an ideal gas that is trapped at every collision, and then either leaves or takes this step, on 15 sites a nm². It assumes a free way to where the path begins, which may be a ready hole in the layer, so the real chance may be orders of magnitude lower.", "collisions_per_site_and_s_at_10_Pa": [11000.0, 9600.0, 8900.0], "log10_chance_per_collision_if_the_way_in_is_free": {"rev-vdW-DF2": [0.0, 0.0, -0.1], "r²SCAN+rVV10": [0.0, 0.0, 0.0], "optB88-vdW": [0.0, 0.0, -0.1], "RPBE": [-8.5, -8.0, -7.6], "range": [8.5, 8.0, 7.6], "range_without_RPBE": [0.0, 0.0, 0.1]}}}, "in_rev-vdW-DF2": {"apart": {"AlH(CH3)2*": "Al to 4 Al and 1 Ru; C to 1 Al; H to 1 Al", "AlH(CH3)*": "Al to 4 Al and 1 Ru; H to 1 Al; Al to a spectator's C", "CH3*": "C to 1 Al"}, "along_the_path": {"before": {"eV_against_the_top_on_the_structures_mesh": -0.7, "parting_Al1–C6_Å": 2.22, "bonded": "Al to 4 Al and 1 Ru; C to 1 Al; H to 1 Al"}, "top": {"eV_against_the_top_on_the_structures_mesh": 0.0, "parting_Al1–C6_Å": 3.64, "bonded": "Al to 4 Al and 1 Ru; C to 2 Al; H to 1 Al; Al to a spectator's C"}, "after": {"eV_against_the_top_on_the_structures_mesh": -0.27, "parting_Al1–C6_Å": 4.15, "bonded": "Al to 4 Al and 1 Ru; C to 1 Al; H to 1 Al; Al to a spectator's C"}}, "at_the_top": {"bonds_to_the_slab_Å": {"Al1–Ru(s)": [2.55], "Al1–Al(s)": [2.58, 2.65, 2.92, 3.02], "C6–Al(s)": [2.24, 2.32], "H10–Al(s)": [1.83]}, "own_bonds_Å": {"Al1–C2": 1.99, "Al1–H10": 1.76}, "bader_charge_e": -0.36, "bader_charges_e": {"Al1": 1.98, "C2": -0.71, "C6": -0.8}, "work_function_eV": {"the_layer_alone": 3.53, "with_it": 3.52}, "wavenumbers_cm-1": "249i 98 121 137 173 197 225 233 252 332 334 567 597 604 627 666 1093 1154 1176 1286 1361 1370 1400 1407 2893 2926 2928 2995 2995 3009", "to_the_nearest_spectators_Å": ["Al1–C(l) 2.53", "H9–H(l) 2.23", "H10–H(l) 2.23"], "structure_Å": "Al1 0.00 0.00 1.40; C2 0.86 -0.78 3.02; H3 1.65 -0.13 3.42; H4 0.13 -0.94 3.82; H5 1.33 -1.76 2.80; C6 -1.03 -3.48 1.70; H7 -0.91 -2.44 2.07; H8 -0.30 -4.11 2.25; H9 -2.03 -3.71 2.11; H10 -1.74 -0.06 1.65; Ru(s) 0.11 -0.26 -1.13; Al(s) -2.15 -0.21 -0.14; Al(s) 0.12 2.08 -0.12; Al(s) 2.37 -0.24 -0.27; Al(s) -0.01 -2.57 -0.18; Al(s) -1.90 -4.38 -0.15; C(l) 0.28 2.44 2.01; H(l) -3.53 -5.24 2.74; H(l) -3.83 0.29 2.34"}}, "notes": ["Some of the clean face's values are from a cell of another width."], "doubts": ["Some of these results are doubtful; see the notes after them."], "notes_on_the_results": {"doubts": ["AlH(CH3)* had the program's warning on its electronic state: density in vacuum."]}, "run_times": ["a search for a fragment's layers with the learned potential PET-MAD (270 atoms): 7,916 s on 16 vCPUs (AMD EPYC).", "anneals by molecular dynamics, and relaxations with a learned potential, and not DFT (174 atoms): 69 s on one shared H100.", "relaxations with a learned potential, and not DFT (174 atoms): 2 s on one shared H100.", "rev-vdW-DF2 relaxation of a slab in our DFT code, 4 runs (174 atoms): 307 to 465 s each on 16 vCPUs (AMD EPYC).", "rev-vdW-DF2 single point on a slab in our DFT code, with a search for lower electronic states, 3 runs (174 to 184 atoms): 55 to 382 s each on 16 vCPUs (AMD EPYC, Intel Xeon).", "a search for a fragment's poses with the learned potential PET-MAD (136 atoms): 1,390 s on 16 vCPUs (Intel Xeon).", "a search for a step's saddles with the learned potential PET-MAD, 2 runs (136 to 184 atoms): 2,145 to 3,553 s each on 16 vCPUs (AMD EPYC).", "a search for a fragment's poses among spectators with the learned potential PET-MAD (184 atoms): 1,439 s on 16 vCPUs (AMD EPYC).", "rev-vdW-DF2 search for a saddle and its ends in our DFT code, with the learned potential PET-MAD choosing the steps (184 atoms): 1,235 s on 16 vCPUs (AMD EPYC).", "r²SCAN+rVV10 single point on a slab in our DFT code, with a search for lower electronic states, 2 runs (174 to 184 atoms): 285 to 361 s each on 16 vCPUs (AMD EPYC, Intel Xeon).", "optB88-vdW single point on a slab in our DFT code, with a search for lower electronic states, 2 runs (174 to 184 atoms): 78 to 110 s each on 16 vCPUs (AMD EPYC).", "RPBE single point on a slab in our DFT code, with a search for lower electronic states, 2 runs (174 to 184 atoms): 84 to 160 s each on 16 vCPUs (AMD EPYC, Intel Xeon).", "rev-vdW-DF2 force constants of an adsorbate by finite differences in our DFT code, 2 runs (184 atoms): 835 to 1,163 s each on 16 vCPUs (AMD EPYC)."]}